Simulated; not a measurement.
{"formula": "Hf4SiAs", "space_group": "P4/mcc", "property": "electric field gradients and quadrupole couplings", "method": {"name": "r²SCAN", "program": "dft", "known_error": "In our tests on 74 crystals, 83 quadrupole couplings of various elements lay typically 10% from the measured ones, and within 25% four times in five, though small ones can be far off."}, "notes": ["The gradients are for atoms at rest. Vzz is the tensor's principal value of largest size. A coupling is the size of eQVzz/h, for the isotope's tabulated quadrupole moment Q (Stone, IAEA, INDC(NDS)-0833, 2021).", "Spin–orbit coupling is left out, which can move the gradients at and beside Hf. In our tests it moved some heavy elements' by next to nothing, and Bi's in Bi₂Se₃ by over half."], "caution": "Some of these results are doubtful; see the notes after them.", "structure": {"cell": {"a": 6.511, "c": 5.304}, "sites": [["Hf", "8m", 0.154, 0.3393, 0], ["Si", "2a", 0, 0, 0.25], ["As", "2c", 0.5, 0.5, 0.25]], "relaxed_in": "r²SCAN", "starting_structure": "a calculated one from the Alexandria database"}, "values": {"sites": {"Hf": {"Vzz_1e21_V_per_m2": 7.27, "asymmetry": 0.63, "isotope": "177Hf", "quadrupole_coupling_size_MHz": 593, "highest_NQR_line_MHz": 122}, "Si": {"Vzz_1e21_V_per_m2": 4.52, "asymmetry": 0.0}, "As": {"Vzz_1e21_V_per_m2": 16.6, "asymmetry": 0.0, "Vzz_axis": "along c (towards a neighbouring As)", "isotope": "75As", "quadrupole_coupling_size_MHz": 125, "highest_NQR_line_MHz": 62.6}}}, "ground_state": {"method": "r²SCAN", "program": "dft", "energy_above_hull_meV_per_atom": 14, "magnetic_order": "none"}, "notes_on_the_results": {"notes": ["By Löwdin's projections, As's p orbital along the axis of Vzz holds 1.04 electrons, and the two across it 1.31 each on average. These counts move charge from anions to cations, so they compare only between sites with like neighbours, and to about 0.03 electron. In our tests such counts followed large changes of a gradient, but not always those of about 10%.", "At Hf and Si, a coarser mesh of k-points may change the gradient by up to a quarter, or by 0.04 × 10²¹ V/m² where it is small."]}, "run_times": {"this_property": ["r²SCAN single point with electric field gradients (12 atoms, 784 k-points): 11 s on 16 vCPUs (AMD EPYC).", "r²SCAN single point with electric field gradients (12 atoms, 384 k-points): 47 s on 4 vCPUs (Intel Xeon).", "r²SCAN single point (12 atoms, 384 k-points): 67 s on 4 vCPUs (Intel Xeon).", "Together these used 11 vCPU-minutes."]}}